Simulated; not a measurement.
{"formula": "MoRu", "space_group": "C2/m", "property": "optical response and colour of a metal", "method": {"name": "r²SCAN", "program": "dft", "known_error": "In our tests on 21 metals, its reflectance near 633 nm missed the measured one by 4 percentage points in the median, but by 19 to 28 in copper, TiN and AuAl₂, and in an earlier test by 38 in VN."}, "notes": ["The spectrum is that of independent particles, without local fields or spin–orbit coupling. The free electrons' damping isn't calculated, but taken as 0.1 eV. The transitions between bands are smeared by 0.1 eV, and their lifetimes, which would smooth peaks and dips, are left out.", "A reflectance is a flat surface's at normal incidence, and the colour is that of its mirror reflection in daylight. They and ε are means over polarisations. The film is free-standing and has that mean ε, and the sunlight is AM1.5G. The sphere is far smaller than the wavelength, and a value for a range is a mean over photon energy. The dip is the lowest clear local minimum from 390 to 750 nm, and its place is only rough.", "The lowest plasmon is taken as the first energy at which ε₁ rises through zero with an ε₂ under 2, or under 5 if that zero is sharp. The strongest peak of energy loss can lie far higher. Over 8 eV ε₁ often grazes zero, so the plasmon can be many eV wide, and another zero could have counted. Its energy hasn't been tested against measurement."], "structure": {"cell": {"a": 10.087, "b": 2.747, "c": 4.757, "beta": 117.86}, "sites": [["Mo", "4i", 0.1141, 0, 0.2798], ["Ru", "4i", 0.3686, 0, 0.2053]], "relaxed_in": "r²SCAN", "starting_structure": "a calculated one from the Alexandria database"}, "values": {"unscreened_plasma_energy_of_free_electrons_eV": 5.7, "least_unscreened_plasma_energy_over_polarisations_eV": 5.03, "polarisation_of_plasmon_and_onset": "in the direction in which the crystal conducts best", "lowest_plasmon_eV": 11.07, "interband_onset_eV": null, "reflectance_percent": {"450 nm": 64, "550 nm": 65, "633 nm": 67, "650 nm": 67}, "permittivity_at_633_nm": {"ε1": -3.8, "ε2": 42}, "dip_in_reflectance": {"wavelength_nm": 430, "reflectance_percent": 63}, "interband_ε2": {"0.5 eV": 137, "0.75 eV": 98, "1 eV": 75, "1.25 eV": 56, "1.5 eV": 47, "2 eV": 41, "3 eV": 31, "5 eV": 15}, "plasmonic_quality_−ε1/ε2_at_633_nm": 0.09, "colour_CIELAB": {"L*": 85, "a*": 1, "b*": 1, "C*": 2}, "sunlight_absorbed_by_an_opaque_piece_percent": 30, "daylight_through_a_10_nm_film_percent": 10, "width_of_hyperbolic_range_eV": 0.0, "absorption_of_a_small_sphere_in_water_um2_per_um3": {"400 to 700 nm": 7.5, "700 to 1350 nm": 2.6}, "mean_interband_ε2_from_800_to_2500_nm": 79}, "ground_state": {"method": "r²SCAN", "program": "dft", "energy_above_hull_meV_per_atom": 93, "magnetic_order": "none"}, "notes_on_the_results": {"notes": ["The free electrons' plasma energy is 5.70 eV (6.3 along b, 5.7 perpendicular to the ab plane and 5.0 along a). The plasmon is given for light polarised in the direction in which the crystal conducts best. With the transitions between bands, the lowest plasmon lies at 11.07 eV, where that polarisation's ε₁ rises through zero and ε₂, with the free electrons' part, is 1.0.", "For light polarised in the direction in which the crystal conducts best, the ε₂ of the transitions between bands is already over 1 at 0.3 eV, the lowest energy that is looked at, so no onset is given. A clear window, in which it stays under 1 just above the plasmon, is looked for only where the plasmon lies under 5 eV.", "At 633 nm, by axis, ε is −12 + 35i nearly perpendicular to the bc plane, −5.0 + 45i along b and 5.7 + 45i at 8° from c. Depending on the polarisation, the reflectance runs from 64 to 68%, a contrast of 4 points.", "The absorption of a small sphere of it in water has no strong, clear peak between 0.5 and 5 eV, but rises to 29 μm² per μm³ by 5 eV. The sphere's plasmon needs ε₁ near −3.5 and a small ε₂.", "From 1.06 eV to 2.09 eV, ε₁ is negative for one polarisation and positive for another, and that is the widest of several such stretches. But to count as hyperbolic it has to be larger in size than ε₂ in both, and no such range is 0.05 eV wide. Within that stretch it comes nearest at 1.84 eV, where ε is −15 + 38i at 39° from a and 7.3 + 42i at 12° from c."]}, "run_times": {"this_property": ["r²SCAN single point with independent-particle optics (4 atoms, 1,125 k-points, 71 bands, k·p interpolation between the k-points): 2.0 min on 4 vCPUs (Intel Xeon)."]}}